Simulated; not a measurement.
{"formula": "SrCu4SbP2", "space_group": "P4/mmm", "property": "surface energy and work function", "of": {"face": "(1 0 0)", "terminations": ["SrCu2Sb, with Cu2P2 at 1.98 Å beneath it as cut", "Cu2P2, with SrCu2Sb at 1.98 Å beneath it as cut"]}, "method": {"name": "r²SCAN on a slab", "program": "dft", "known_error": "In our r²SCAN tests, work functions were 0.2 eV too low on average and up to 0.7 (37 faces of 16 crystals), and five elements' mean surface energies within 21% of measurement; compounds' are untested."}, "notes": ["The surface stress is rough: in our test on one face of a metal, it went from 0.8 to 1.9 N/m with the mesh and the thickness.", "The cut breaks 11.1 Cu–Cu (2.79 Å), 11.1 Sr–P (3.22 Å), 5.5 Cu–P (2.29 Å) and 5.5 Cu–Sb (2.68 Å) bonds per nm², for the two new faces together.", "The slab's two sides differ, so its energy and stress are their means, and any pair of numbers is in the order of the terminations.", "The slab is bare and stoichiometric. A learned potential (PET-OMat) chose its cut and starting positions, from which r²SCAN relaxed it, with its middle held. A reconstruction may have been missed, and no other thickness was tried.", "The values leave out spin–orbit coupling."], "caution": "Some of these results are doubtful; see the notes after them.", "structure": {"cell": {"a": 3.951, "c": 9.122}, "sites": [["Sr", "1a", 0, 0, 0], ["Cu", "4i", 0, 0.5, 0.3014], ["Sb", "1b", 0, 0, 0.5], ["P", "2h", 0.5, 0.5, 0.1751]], "relaxed_in": "r²SCAN", "starting_structure": "a calculated one from the Alexandria database", "slab": {"atoms": 48, "thickness_A": 11.9, "surface_cell": {"a": 3.95, "b": 18.24, "gamma": 90.0}}}, "values": {"mean_surface_energy_J_per_m2": 0.88, "work_function_eV": [3.07, 4.87], "mean_tensile_surface_stress_averaged_over_directions_N_per_m": 0.5, "outer_atoms_move_out_from_slab_middle_A": [{"Sr": -0.27, "Cu": {"least": -2.04, "greatest": -0.32}, "Sb": 0.3}, {"Cu": -0.29, "P": -0.03}]}, "ground_state": {"method": "r²SCAN", "program": "dft", "energy_above_hull_meV_per_atom": 33, "magnetic_order": "none"}, "notes_on_the_results": {"notes": ["Relaxing forms new P–P bonds of 2.22 Å.", "It moves Cu atoms by up to 2.6 Å, so the values are of a face that has rearranged, and may no longer end as it was cut.", "Another cut of this face gives 0.79 J/m²."]}, "run_times": {"this_property": ["The learned potential PET-OMat, first guess at the structure, which DFT may not use (8 atoms): 12 s on 4 vCPUs (Intel Xeon).", "The learned potential PET-OMat, screening and relaxations of candidate slabs, 3 runs (at most 112 atoms): from 37 s (1 face) to 11 min (13 faces) on 16 vCPUs (AMD EPYC), summing to 13 min.", "r²SCAN relaxation in a fixed cell, 4 runs (cell with vacuum): from 18 s (32 atoms, 49 k-points, 4 steps) to 82 s (32 atoms, 30 k-points, 15 steps) on 16 vCPUs (AMD EPYC), summing to 3.8 min.", "r²SCAN single point, 6 runs: from 11 s (16 atoms, 800 k-points) to 56 s (48 atoms, 42 k-points, cell with vacuum) on 16 vCPUs (AMD EPYC), summing to 3.0 min.", "r²SCAN single point, 2 runs (8 atoms): 66 s (1,428 k-points) and 97 s (1,540 k-points) on 4 vCPUs (Intel Xeon).", "Together these used 5.5 vCPU-hours.", "These runs were for 4 cuts of its faces together."]}}